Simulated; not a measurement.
{"formula": "Sr4SnS5", "space_group": "I4", "property": "second-order optical susceptibility", "method": {"name": "r²SCAN perturbation theory to third order, for the electrons at low frequency with the ions held, on the structure from r²SCAN+rVV10", "program": "The DFT code, with our own scripts for the figures over directions", "known_error": "In our tests on 17 crystals with gaps over 1.5 eV in r²SCAN, a main entry was typically 15% from the one measured with infrared light and at worst 3 times it, in NaNO₂, and small entries were far rougher."}, "notes": ["The response has local fields but no excitons, and keeps r²SCAN's own gap, which is about 2.2 eV on its k-mesh, though a mesh can miss the band edges.", "d is half of χ⁽²⁾, in Voigt's notation with x, y and z along a, b and c. Symmetry, and Kleinman's at low frequency, gives the entries that aren't listed, and all change sign in the inverted crystal.", "A powder's d is Kurtz and Perry's root mean square over orientations, which ignores phase matching. The largest d is a size, without its sign.", "Miller's ratio is the powder's d over the cube of the mean linear susceptibility.", "Where a cation has a lone pair, as Pb, Bi and Sn can, r²SCAN can greatly overstate the polar distortion, as it did in PbTiO₃ and Sn₂P₂S₆.", "The values leave out spin–orbit coupling.", "The remaining notes are on the crystal's structure and ground state.", "The gap in r²SCAN+rVV10 is typically 20 to 30% too narrow, by our tests."], "structure": {"cell": {"a": 9.461, "c": 6.015}, "sites": [["Sr", "8c", 0.1014, 0.2993, 0], ["Sn", "2a", 0, 0, 0.4887], ["S", "2a", 0, 0, 0.0578], ["S", "8c", 0.0999, 0.3, 0.4983]], "relaxed_in": "r²SCAN+rVV10", "starting_structure": "a calculated one from the Alexandria database"}, "values": {"powder_d_pm_per_V": 7.06, "largest_d_with_pump_and_harmonic_polarised_alike_pm_per_V": 11.7, "light_polarised_for_that_d": "along c", "d_pm_per_V": {"d33": 11.7, "d31": 3.8}, "refractive_indices_for_light_polarised": {"across c": 2.3, "along c": 2.382}, "miller_ratio_pm_per_V": 0.082}, "ground_state": {"method": "r²SCAN+rVV10", "program": "dft", "energy_above_hull_meV_per_atom": 24, "magnetic_order": "none"}, "run_times": {"this_property": ["r²SCAN DFPT Raman tensors and χ⁽²⁾ with their ground state (10 atoms, 4×4×4 k-mesh, 8×8×8 k-mesh for the density and further k-points of its own for the field's response): 9.8 min on 16 vCPUs (Intel Xeon)."]}}